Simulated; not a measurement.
{"formula": "K2CaMgP2", "space_group": "Ibam", "property": "refractive index and optical absorption", "method": {"name": "r²SCAN+rVV10 by independent particles, moved to HSE06's gap, without excitons, local fields, phonons or spin–orbit coupling", "program": "dft", "known_error": "In our tests on 54 crystals with direct gaps over 1.2 eV, it missed the refractive index measured below the gap by 3% on average, while Abbe numbers were about a quarter too high, and absorption near the edge was often only half the measured."}, "notes": ["The onsets share the error of HSE06's gap. In our tests on 150 semiconductors to which it gave 1 to 4 eV, HSE06 missed the measured gap by 0.3 eV on average, and was up to about 1 eV too narrow in ionic ones.", "The remaining notes are on the crystal's structure and ground state.", "The gap in r²SCAN+rVV10 is typically 20 to 30% too narrow, by our tests."], "structure": {"cell": {"a": 6.738, "b": 14.777, "c": 6.671}, "sites": [["K", "8j", 0.2221, 0.3149, 0], ["Ca", "4a", 0, 0, 0.25], ["Mg", "4b", 0.5, 0, 0.25], ["P", "8j", 0.2291, 0.5931, 0]], "relaxed_in": "r²SCAN+rVV10", "starting_structure": "a calculated one from the Alexandria database"}, "values": {"refractive_index_at_long_wavelengths": 2.37, "electronic_permittivity": 5.61, "refractive_index_at_589_nm": 2.63, "refractive_index_at_589_nm_by_polarisation": {"along a": 2.67, "along b": 2.57, "along c": 2.66}, "birefringence_at_long_wavelengths": 0.072, "birefringence_at_589_nm": 0.105, "abbe_number": null, "onset_of_direct_absorption_at_1_per_μm_eV": 2.64, "onset_above_band_gap_eV": 0.33, "onset_of_direct_absorption_at_10_per_μm_eV": 3.06, "direct_absorption_at_589_nm_per_μm": 0, "efficiency_of_an_ideal_solar_cell_0.5_μm_thick_by_direct_absorption_percent": 8.4}, "ground_state": {"method": "r²SCAN+rVV10", "program": "dft", "energy_above_hull_meV_per_atom": 14, "magnetic_order": "none"}, "notes_on_the_results": {"notes": ["Every transition is moved up by 0.26 eV, which makes the least direct gap 2.59 eV, as in HSE06. The band gap in HSE06 is 2.31 eV, and without phonons nothing is absorbed between the two.", "The transition across r²SCAN+rVV10's least direct gap, at Γ, is allowed: its Kane energy 2|p|²/m is 2.47 eV, as a mean over polarisations (0.00 along a, 0.00 along b and 7.4 along c). That is summed over the 2 transitions within about 0.03 eV of the lowest. Another strong transition lies only 0.03 eV higher, and isn't counted.", "Some polarisation reaches 1 per μm at 2.61 eV, and at 2.80 eV all of them do, a spread of 0.19 eV. By axis, it is first reached at 2.64 eV along a, 2.80 eV along b and 2.61 eV along c.", "Up to 10 eV, the mean ε₂, smoothed by 0.1 eV, has peaks of 10 at 3.8 eV and 8.9 at 5.0 eV.", "The mean index rises by 0.3000 from 656 to 486 nm, for an Abbe number of 5.4, which doesn't count, since the crystal absorbs at or near those wavelengths.", "Sunlight (AM1.5G) offers 8.7 mA/cm² above the band gap of 2.31 eV, of which a film 500 nm thick on a mirror, with no reflection at its front, absorbs 4.6 by direct transitions. With only the radiative loss of a perfect absorber with that gap, a film's efficiency would be 8.4%."]}, "run_times": {"this_property": ["HSE06 single point with band energies (12 atoms, 32 k-points, bands at 8 k-points): 13 s on 16 vCPUs (AMD EPYC).", "r²SCAN+rVV10 single point with independent-particle optics (12 atoms, 72 k-points, 36-point k-mesh for the optics, 118 bands, k·p interpolation between the k-points): 98 s on 4 vCPUs (Intel Xeon).", "r²SCAN+rVV10 single point with independent-particle optics (12 atoms, 72 k-points, 1 k-point for the optics, 33 empty bands): 47 s on 4 vCPUs (Intel Xeon).", "Together these used 13 vCPU-minutes."]}}